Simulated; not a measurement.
{"material": "P2₁/c XeF₃(10-1) on R3m Sb₂TeSe₂(0001)", "family": "junctions of semiconductors and insulators", "design": {"substrate": "Sb2TeSe2", "film": "XeF3", "fit": 1}, "method": "One abrupt interface between two stoichiometric slabs in vacuum, at 0 K, with the film strained to the substrate. Indices are on the axes of each space group's standard setting. Each crystal was relaxed beforehand in r²SCAN+rVV10 in VASP. The learned potential PET-MAD ranked its faces and endings, and with D3 chose the arrangement, and but for magnetic metals and some other magnets set the film's thinning and inner displacements and each slab's far face, which DFT holds as they are. r²SCAN+rVV10 in our DFT code (PAW, 480 eV, dipole correction) relaxed up to 6 Å on each side of the interface, and the same atoms of each slab alone, for up to three pairs of endings. The values are those of the pair with the highest work of separation less the cost of its two cuts, which is the potential's less what the bare slabs gain in DFT. Band edges are those of the unstrained bulk crystals in HSE06, plus any spin–orbit shift, lined up by the atoms' potentials in each slab's middle, and followed to the interface along any field there. The spin–orbit shifts of Sb₂TeSe₂ are HSE06's own, on that build. They're how far the whole zone's edges move, against the mean potential, when the coupling is turned on. The spin–orbit shifts of XeF₃ are from r²SCAN in VASP.", "check_against_measurements": {"summary": "The valence offsets were compared with published measurements on 103 pairs, whatever face was measured, and the conduction offsets on 40, many of them derived from measured gaps. They were 0.91 and 0.93 eV off (root mean square). Half of the valence offsets were within 0.38 eV, but 19 missed by over 1 eV, and the worst by 3.9 eV. Sorted afterwards, those with a face that is said to be made neutral by a partly filled plane, or with a warning of a field, did no better than predicting no change, and those with a gap of over 6 eV were about 1.2 eV off. The work and the dipole are unchecked. About a fifth of the library was added after this comparison: most of its magnets, ordered alloys and semimetals, every crystal of over 24 atoms, and those with Pr, Nd or a noble gas.", "properties": {"valence offset": {"bar": "missed, with a mean error in a change of 0.92 eV, against a bar of 0.35 and 1.76 for predicting no change", "least_change_taken_as_resolved": "0.95 eV"}, "conduction offset": {"bar": "missed, with a mean error in a change of 0.70 eV, against a bar of 0.35 and 1.42 for predicting no change", "least_change_taken_as_resolved": "0.95 eV"}}}, "known_limit": "Our DFT code often warns that a k-mesh, which is shifted off Γ, lacks the crystal's symmetry. For 107 bulk crystals with that warning, the HSE06 gaps were within 0.1 eV of VASP's. Its effect on the slabs is untested.", "warnings": ["Nothing tests how far the two crystals would react in time, or whether this interface could be grown. Other faces, endings or oxygen contents can give very different values."], "caution": "Some of these results are doubtful; see the notes after them.", "substrate": {"formula": "Sb2TeSe2", "space_group": "R3m", "lattice_lengths_A": [4.113, 4.113, 29.757], "face": "(0001)", "cells_in_the_ending": 1, "outer_planes_before_relaxing": "Te, Sb at 1.8 Å", "on_the_relaxed_bare_face": "each element's outermost atom lies at a depth of 0.0 Å for Te, 1.8 Å for Sb and 3.6 Å for Se", "hse06_gap_eV": 0.33, "r2scan_rvv10_gap_without_spin_orbit_coupling_eV": 0.57, "spin_orbit_coupling_included": true, "bare_ionisation_energy_eV": null, "bare_electron_affinity_eV": null}, "film": {"formula": "XeF3", "space_group": "P2_1/c", "lattice_lengths_A": [6.26, 7.213, 6.157], "face": "(10-1)", "cells_in_the_ending": 1, "outer_planes_before_relaxing": "F₂, Xe₂F₂ at 1.4 Å, F₂ at 2.3 Å, F₂ at 2.8 Å", "on_the_relaxed_bare_face": "each element's outermost atom lies at a depth of 0.0 Å for F and 1.4 Å for Xe", "note": "The lattice lengths are the unstrained crystal's, and the bare levels the strained film's.", "hse06_gap_eV": 4.21, "r2scan_rvv10_gap_without_spin_orbit_coupling_eV": 3.42, "spin_orbit_coupling_included": true, "bare_ionisation_energy_eV": 9.05, "bare_electron_affinity_eV": 4.84}, "fit": "1 cell of XeF₃(10-1) on 4 of Sb₂TeSe₂(0001), with [010] along [10-10], in 58.6 Å² and 132 atoms; the film is strained by −1.2% and −4.3% in the plane and +2.5% along its normal", "values": {"valence_offset_eV": -3.51, "conduction_offset_eV": 0.37, "work_of_separation_J_per_m2": 0.19, "shortest_distance_across_A": 3.04, "interface_dipole_eV": null, "alignment": "straddling (type I), with the lower conduction edge in Sb₂TeSe₂ and the higher valence edge in Sb₂TeSe₂"}, "standard_errors": {}, "definitions": {"valence_offset_eV": "The film's valence edge less the substrate's.", "conduction_offset_eV": "The film's conduction edge less the substrate's.", "work_of_separation_J_per_m2": "The energy to part the interface into two relaxed slabs, with the film still strained.", "shortest_distance_across_A": "The shortest distance between an atom of the substrate and one of the film.", "interface_dipole_eV": "How far joining raises the film's levels against the substrate's, from where a common vacuum level puts them."}, "search": ["the learned potential PET-MAD, with D3's dispersion, relaxed 32 placings, and has a work of separation of 0.41 J/m² for this one", "Sb₂TeSe₂ ends, before relaxing and in one cell of its face, in Te, Sb at 1.8 Å", "XeF₃ ends, before relaxing and in one cell of its face, in F₂, Xe₂F₂ at 1.4 Å, F₂ at 2.3 Å, F₂ at 2.8 Å"], "other_endings": [], "bonding": "shortest distance across 3.04 Å (F–Te, the film's atom first); contacts within 1.17 times their covalent radii and 0.7 Å of both atoms' shortest: none", "structure": {"cell_A": [[0.0, 7.125, 0.0], [-8.227, 0.0, 0.0], [0.0, 0.0, 64.0]], "symbols": "Se Sb Se Sb Te Se Sb Se Sb Te Se Sb Se Sb Te Se Sb Se Sb Te Se Sb Se Sb Te Se Sb Se Sb Te Se Sb Se Sb Te Se Sb Se Sb Te Se Sb Se Sb Te Se Sb Se Sb Te Se Sb Se Sb Te Se Sb Se Sb Te F F F Xe Xe F F F F F F Xe Xe F F F F F F Xe Xe F F F F F F Xe Xe F F F F F F Xe Xe F F F F F F Xe Xe F F F F F F Xe Xe F F F F F F Xe Xe F F F F F F Xe Xe F F F", "substrate_atoms": 60, "positions_from_the_learned_potential_A": [[-4.11, 2.37, 6.9], [-2.05, 3.56, 8.39], [-2.05, 1.19, 10.22], [-4.11, 2.37, 12.07], [-4.11, 0.0, 13.84], [-2.06, 1.19, 16.83], [-4.11, 2.37, 18.34], [-4.11, 0.0, 20.14], [-2.06, 1.19, 21.99], [-4.11, 2.37, 23.76], [-4.11, 0.0, 26.75], [-2.06, 1.19, 28.25], [-4.1, 2.36, 30.04], [-0.0, 0.02, 31.93], [-2.04, 1.22, 33.68], [-6.17, 5.94, 6.9], [-4.11, 7.12, 8.39], [-4.11, 4.75, 10.22], [-6.17, 5.94, 12.07], [-6.17, 3.56, 13.84], [-4.11, 4.75, 16.83], [-6.17, 5.94, 18.34], [-6.17, 3.56, 20.14], [-4.11, 4.75, 21.99], [-6.17, 5.94, 23.76], [-6.17, 3.56, 26.75], [-4.11, 4.75, 28.25], [-6.17, 5.95, 30.04], [-2.07, 3.56, 31.93], [-4.15, 4.71, 33.67], [-8.22, 2.37, 6.9], [-6.17, 3.56, 8.39], [-6.16, 1.19, 10.22], [-8.23, 2.37, 12.07], [-8.23, 0.0, 13.84], [-6.17, 1.19, 16.83], [-0.0, 2.37, 18.34], [-8.23, 0.0, 20.14], [-6.17, 1.19, 21.99], [-8.23, 2.37, 23.76], [-8.23, 0.0, 26.75], [-6.17, 1.19, 28.25], [-0.01, 2.36, 30.03], [-4.12, 0.0, 31.98], [-6.19, 1.22, 33.67], [-2.05, 5.94, 6.9], [-8.22, 7.12, 8.39], [-8.22, 4.75, 10.22], [-2.06, 5.94, 12.07], [-2.06, 3.56, 13.84], [-8.23, 4.75, 16.83], [-2.06, 5.94, 18.34], [-2.06, 3.56, 20.14], [-8.23, 4.75, 21.99], [-2.06, 5.94, 23.76], [-2.06, 3.56, 26.75], [-0.0, 4.75, 28.25], [-2.06, 5.95, 30.04], [-6.18, 3.57, 31.9], [-8.21, 4.74, 33.65], [-0.85, 5.92, 57.1], [-3.25, 0.27, 57.09], [-4.72, 5.28, 55.78], [-2.05, 6.64, 55.71], [-6.15, 6.7, 55.64], [-7.61, 0.97, 55.54], [-7.21, 3.82, 54.77], [-1.47, 2.52, 54.88], [-0.82, 5.94, 54.32], [-3.22, 0.24, 54.29], [-2.93, 4.51, 53.5], [-0.24, 3.09, 53.44], [-4.34, 3.07, 53.37], [-5.75, 1.62, 53.24], [-5.46, 5.94, 52.39], [-7.88, 0.18, 52.33], [-7.24, 3.68, 51.99], [-1.46, 2.35, 52.07], [-1.1, 5.19, 51.05], [-6.62, 6.65, 50.96], [-2.51, 6.63, 50.98], [-3.92, 0.93, 50.93], [-3.47, 3.77, 50.13], [-5.91, 2.43, 50.0], [-5.33, 6.03, 49.6], [-7.77, 0.23, 49.53], [-7.29, 4.51, 48.72], [-4.6, 3.09, 48.67], [-0.49, 3.07, 48.67], [-1.92, 1.64, 48.61], [-1.43, 5.93, 47.81], [-3.87, 0.14, 47.73], [-3.27, 3.74, 47.35], [-5.74, 2.4, 47.21], [-5.28, 5.19, 46.45], [-2.58, 6.65, 46.37], [-6.69, 6.63, 46.39], [-8.11, 0.93, 46.34], [-7.65, 3.77, 45.53], [-1.86, 2.43, 45.41], [-1.29, 6.03, 45.01], [-3.73, 0.23, 44.93], [-3.25, 4.51, 44.13], [-0.56, 3.09, 44.08], [-4.67, 3.07, 44.08], [-6.1, 1.64, 44.01], [-5.62, 5.93, 43.21], [-8.05, 0.14, 43.14], [-7.46, 3.74, 42.76], [-1.7, 2.4, 42.62], [-1.28, 5.19, 41.84], [-6.79, 6.6, 41.77], [-2.7, 6.63, 41.75], [-4.11, 0.95, 41.59], [-3.69, 3.8, 40.54], [-6.17, 2.51, 40.67], [-5.54, 5.89, 40.4], [-7.94, 0.17, 40.3], [-7.67, 4.47, 39.36], [-4.94, 3.04, 39.22], [-0.83, 3.01, 39.27], [-2.24, 1.54, 39.15], [-1.86, 5.91, 38.56], [-4.4, 0.19, 38.51], [-3.69, 3.53, 37.7], [-6.19, 2.29, 37.85], [-5.83, 5.16, 37.18], [-3.13, 6.57, 37.21], [-7.27, 6.58, 37.04], [-0.44, 0.9, 36.72], [-1.93, 5.73, 35.78], [-4.37, 0.12, 35.74]], "relaxed_positions_A": [[-4.11, 2.37, 6.9], [-2.05, 3.56, 8.39], [-2.05, 1.19, 10.22], [-4.11, 2.37, 12.07], [-4.11, 0.0, 13.84], [-2.06, 1.19, 16.83], [-4.11, 2.37, 18.34], [-4.11, 0.0, 20.14], [-2.06, 1.19, 21.99], [-4.11, 2.37, 23.76], [-4.11, 0.0, 26.75], [-2.06, 1.19, 28.25], [-4.11, 2.37, 30.07], [-0.0, 0.01, 31.91], [-2.03, 1.21, 33.68], [-6.17, 5.94, 6.9], [-4.11, 7.12, 8.39], [-4.11, 4.75, 10.22], [-6.17, 5.94, 12.07], [-6.17, 3.56, 13.84], [-4.11, 4.75, 16.83], [-6.17, 5.94, 18.34], [-6.17, 3.56, 20.14], [-4.11, 4.75, 21.99], [-6.17, 5.94, 23.76], [-6.17, 3.56, 26.75], [-4.11, 4.75, 28.25], [-6.17, 5.94, 30.07], [-2.06, 3.56, 31.91], [-4.13, 4.72, 33.69], [-8.22, 2.37, 6.9], [-6.17, 3.56, 8.39], [-6.16, 1.19, 10.22], [-8.23, 2.37, 12.07], [-8.23, 0.0, 13.84], [-6.17, 1.19, 16.83], [0.0, 2.37, 18.34], [-8.23, 0.0, 20.14], [-6.17, 1.19, 21.99], [-8.23, 2.37, 23.76], [-8.23, 0.0, 26.75], [-6.17, 1.19, 28.25], [-0.01, 2.37, 30.07], [-4.12, -0.0, 31.96], [-6.19, 1.22, 33.68], [-2.05, 5.94, 6.9], [-8.22, 7.12, 8.39], [-8.22, 4.75, 10.22], [-2.06, 5.94, 12.07], [-2.06, 3.56, 13.84], [-8.23, 4.75, 16.83], [-2.06, 5.94, 18.34], [-2.06, 3.56, 20.14], [-8.23, 4.75, 21.99], [-2.06, 5.94, 23.76], [-2.06, 3.56, 26.75], [0.0, 4.75, 28.25], [-2.06, 5.94, 30.08], [-6.18, 3.57, 31.9], [-8.21, 4.74, 33.67], [-0.93, 5.9, 57.08], [-3.33, 0.25, 57.06], [-4.8, 5.26, 55.76], [-2.13, 6.62, 55.69], [-6.23, 6.67, 55.62], [-7.69, 0.95, 55.52], [-7.29, 3.8, 54.74], [-1.56, 2.49, 54.86], [-0.9, 5.92, 54.3], [-3.3, 0.22, 54.27], [-3.01, 4.49, 53.48], [-0.32, 3.07, 53.41], [-4.42, 3.05, 53.35], [-5.83, 1.6, 53.22], [-5.54, 5.91, 52.37], [-7.97, 0.15, 52.31], [-7.32, 3.66, 51.97], [-1.54, 2.32, 52.05], [-1.18, 5.16, 51.02], [-6.7, 6.63, 50.94], [-2.59, 6.6, 50.96], [-4.01, 0.91, 50.91], [-3.55, 3.75, 50.1], [-5.99, 2.41, 49.98], [-5.41, 6.01, 49.58], [-7.85, 0.21, 49.5], [-7.37, 4.49, 48.7], [-4.68, 3.07, 48.65], [-0.57, 3.05, 48.65], [-2.0, 1.62, 48.58], [-1.52, 5.91, 47.78], [-3.95, 0.11, 47.7], [-3.35, 3.72, 47.32], [-5.82, 2.38, 47.19], [-5.36, 5.16, 46.43], [-2.66, 6.63, 46.34], [-6.77, 6.6, 46.37], [-8.19, 0.91, 46.32], [-7.74, 3.75, 45.51], [-1.95, 2.41, 45.39], [-1.37, 6.01, 44.99], [-3.81, 0.21, 44.91], [-3.33, 4.49, 44.11], [-0.64, 3.07, 44.05], [-4.75, 3.05, 44.06], [-6.19, 1.62, 43.99], [-5.7, 5.91, 43.19], [-8.13, 0.11, 43.11], [-7.54, 3.72, 42.73], [-1.78, 2.38, 42.6], [-1.35, 5.19, 41.81], [-6.87, 6.59, 41.76], [-2.77, 6.62, 41.73], [-4.19, 0.92, 41.65], [-3.67, 3.75, 40.65], [-6.16, 2.52, 40.73], [-5.58, 5.89, 40.45], [-8.01, 0.17, 40.33], [-7.64, 4.47, 39.48], [-4.91, 3.03, 39.31], [-0.8, 3.03, 39.42], [-2.21, 1.59, 39.36], [-1.83, 5.85, 38.62], [-4.39, 0.17, 38.57], [-3.65, 3.48, 37.85], [-6.18, 2.33, 37.98], [-5.77, 5.13, 37.19], [-3.08, 6.58, 37.25], [-7.2, 6.55, 37.16], [-0.39, 0.84, 37.06], [-1.81, 5.78, 35.9], [-4.34, 0.23, 35.88]], "largest_force_eV_per_A": 0.064}, "notes_on_the_results": {"warnings": ["The slab of Sb₂TeSe₂ carries a field, by which its levels are put 0.28 eV lower at the interface than in its middle. The values are less sure for that.", "In the slab of Sb₂TeSe₂, the elements' potentials have shifted from the bulk's by amounts that differ by 0.33 eV, and their mean places its edges.", "Spin–orbit coupling may close or invert Sb₂TeSe₂'s gap, so its edges may be out by a few tenths of an eV.", "XeF₃ relaxed to a volume 11% under that of the measured structure from which it started.", "This crystal is an adduct of XeF₂ and XeF₄ molecules, and has no trivalent xenon.", "The comparison with measurements had no search of the whole zone, and took every spin–orbit shift from r²SCAN, so it doesn't test how the edges of Sb₂TeSe₂ are found here."], "why_null": "Values of bare_ionisation_energy_eV, bare_electron_affinity_eV and interface_dipole_eV that aren't known to be sound are left out."}, "run_times": ["structure search with the learned potential PET-MAD and D3 (132 atoms): 303 s on 16 vCPUs (Intel Xeon).", "r²SCAN+rVV10 potentials and edges of a bulk crystal in our DFT code, 2 runs (5 to 16 atoms): 6 to 9 s each on 16 vCPUs (AMD EPYC).", "HSE06 band edges of a bulk crystal in our DFT code, 2 runs (5 to 16 atoms): 10 to 21 s each on 16 vCPUs (AMD EPYC, Intel Xeon).", "r²SCAN+rVV10 relaxation of a slab in our DFT code, 3 runs (60 to 132 atoms): 136 to 835 s each on 16 vCPUs (Intel Xeon).", "r²SCAN+rVV10 single point of a slab in our DFT code, 3 runs (60 to 132 atoms): 68 to 684 s each on 16 vCPUs (Intel Xeon).", "HSE06 band edges of Sb₂TeSe₂, at listed points and over the zone, in our DFT code (5 atoms): 22 s on 16 vCPUs (Intel Xeon).", "HSE06 band edges of Sb₂TeSe₂ over the zone, without and with spin–orbit coupling, each started from r²SCAN, in our DFT code (5 atoms): 251 s on 16 vCPUs (Intel Xeon).", "HSE06 band edges of XeF₃, at listed points and over the zone, in our DFT code (16 atoms): 18 s on 16 vCPUs (Intel Xeon)."]}